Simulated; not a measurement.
{"formula": "Cu2CoGeSe4", "space_group": "I-42m", "property": "electric field gradients and quadrupole couplings", "method": {"name": "r²SCAN", "program": "dft", "known_error": "In our tests on 74 crystals, none a known magnet or with a U, 83 quadrupole couplings lay typically 10% from the measured ones, but small ones can be far off, and in four salts with nearly degenerate d orbitals Fe's Mössbauer splittings were mostly 1.6 to 3 times too large."}, "notes": ["The gradients are for atoms at rest. Vzz is the tensor's principal value of largest size. A coupling is the size of eQVzz/h, for the isotope's tabulated quadrupole moment Q (Stone, IAEA, INDC(NDS)-0833, 2021).", "The gradients are those of the magnetic state, whose order, uneven filling of the orbitals or slight distortion can give a site a gradient or an asymmetry that the structure's symmetry forbids. Where it makes a site's atoms differ, the largest is given. An NQR line leaves out the hyperfine field of that order, which would split it.", "The remaining notes are on the crystal's structure and ground state.", "r²SCAN can choose the wrong magnetic order, or give one to a crystal that really has none."], "caution": "The crystal's structure or ground state is in some doubt; see the notes after the results.", "values": {"sites": {"Cu": {"Vzz_1e21_V_per_m2": -1.3, "asymmetry": 0.05, "Vzz_axis": "along c", "isotope": "63Cu", "quadrupole_coupling_size_MHz": 6.94, "highest_NQR_line_MHz": 3.47}, "Co": {"Vzz_1e21_V_per_m2": 3.19, "asymmetry": 0.02, "isotope": "59Co", "quadrupole_coupling_size_MHz": 32.4, "highest_NQR_line_MHz": 6.94}, "Ge": {"Vzz_1e21_V_per_m2": 0.77, "asymmetry": 0.06, "isotope": "73Ge", "quadrupole_coupling_size_MHz": 3.63, "highest_NQR_line_MHz": 0.605}, "Se": {"Vzz_1e21_V_per_m2": 28.9, "asymmetry": 0.2}}}, "structure": {"cell": {"a": 5.549, "c": 11.094}, "sites": [["Cu", "4d", 0, 0.5, 0.25], ["Co", "2a", 0, 0, 0], ["Ge", "2b", 0, 0, 0.5], ["Se", "8i", 0.2497, 0.2497, 0.1275]], "relaxed_in": "r²SCAN", "starting_structure": "a calculated one from the Alexandria database"}, "ground_state": {"method": "r²SCAN", "program": "dft", "energy_above_hull_meV_per_atom": 12, "magnetic_order": "antiferromagnetic"}, "notes_on_the_results": {"notes": ["Among the atoms of Cu, Vzz lies along 2 different directions.", "By Löwdin's projections, Cu's d orbitals hold 9.79 electrons, and dxy + dx²−y² − (dxz + dyz)/2 − dz² is −0.02, with z along the axis of Vzz. These counts move charge from anions to cations, so they compare only between sites with like neighbours, and to about 0.03 electron. A positive imbalance makes Vzz more positive, but uneven p orbitals, which aren't counted, often outweigh it.", "The remaining notes are on the crystal's structure and ground state.", "Another structure of this formula, one from the Materials Project in space group I-4, lies 10 meV per atom below the crystal.", "Without a U, the gap in r²SCAN of a compound with moments on an open d shell can be several times too narrow."]}, "run_times": {"this_property": ["r²SCAN single point with electric field gradients (16 atoms, 120 k-points, spin-polarised): 66 s on 16 vCPUs (Intel Xeon).", "r²SCAN single point (16 atoms, 120 k-points, spin-polarised): 79 s on 16 vCPUs (Intel Xeon).", "Together these used 39 vCPU-minutes."]}}